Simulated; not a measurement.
{"formula": "Tl2HgMnBr6", "space_group": "P-1", "property": "effective masses", "method": {"name": "r²SCAN+U+rVV10 without spin–orbit coupling or phonons, as the bare bands' conductivity masses, averaged over each edge's carriers at 300 K", "program": "The DFT code and BoltzTraP2 26.3.1", "known_error": "We have no test on magnets, whose masses depend strongly on the functional and the U."}, "notes": ["A carrier's mass is the harmonic mean over directions.", "The distance to the next band is the least at one k-point, among the states within 0.1 eV of the edge.", "The moments are held in their order, which a real crystal may have lost at 300 K. Another order, even of nearly the same energy, can halve or double a heavy mass.", "Values are capped at 50 mₑ. A heavier mass is only rough, and the interpolation's noise can make it far too light.", "These masses can depend strongly on the U, and with the same U two codes differed by a quarter in one of our tests. Real carriers in such a crystal may hop as small polarons, which are left out.", "The remaining notes are on the crystal's structure and ground state.", "In our tests on five chlorides and bromides, the gap in r²SCAN with a U was up to 1.5 eV too narrow.", "r²SCAN+U+rVV10 can choose the wrong magnetic order, or give one to a crystal that really has none."], "values": {"electron_mass_mₑ": 0.71, "electron_masses_by_direction_mₑ": {"at 9° from [011]": 0.56, "at 8° from [110]": 0.66, "at 7° from [101]": 1.1}, "electron_density_of_states_mass_mₑ": 0.74, "effective_density_of_conduction_states_at_300_K_per_cm3": 1.6e+19, "distance_to_the_next_conduction_band_of_its_spin_eV": 0.63, "hole_mass_mₑ": 0.74, "hole_masses_by_direction_mₑ": {"along [110]": 0.41, "at 2° from [101]": 0.63, "at 4° from [011]": "over 50"}, "hole_density_of_states_mass_mₑ": 1.6, "effective_density_of_valence_states_at_300_K_per_cm3": 5e+19, "distance_to_the_next_valence_band_of_its_spin_eV": 0.56}, "structure": {"cell": {"a": 7.249, "b": 7.394, "c": 7.691, "alpha": 94.65, "beta": 115.96, "gamma": 117.78}, "sites": [["Tl", "2i", 0.4742, 0.2335, 0.7199], ["Hg", "1a", 0, 0, 0], ["Mn", "1g", 0, 0.5, 0.5], ["Br", "2i", 0.0155, 0.7862, 0.3109], ["Br", "2i", 0.1207, 0.778, 0.8468], ["Br", "2i", 0.4774, 0.6821, 0.6781]], "relaxed_in": "r²SCAN+U+rVV10 (U = 1.7 eV on Mn)", "starting_structure": "a calculated one from the Alexandria database"}, "ground_state": {"method": "r²SCAN+U+rVV10", "program": "dft", "energy_above_hull_meV_per_atom": 50, "magnetic_order": "antiferromagnetic"}, "notes_on_the_results": {"notes": ["Holes: 0.41 mₑ along [110], 0.63 at 2° from [101] and 2500 at 4° from [011], with a harmonic mean of 0.74. Their density-of-states mass, with all bands and valleys, is 1.59 mₑ. At the edge's own wavevector, the next band of its spin lies 0.68 eV lower. Among the states within 0.1 eV of the edge, that vertical distance falls to about 0.56 eV.", "The magnetic cell is twice as large as the crystal's primitive cell. That folds the bands, so the next band can be the same one, brought from another wavevector."]}, "run_times": {"this_property": ["r²SCAN+U+rVV10 single point with band energies, 5 runs (20 atoms, 90 k-points, spin-polarised): from 50 s (bands at 46 k-points) to 2.6 min (bands at 258 k-points) on 16 vCPUs (Intel Xeon), summing to 9.5 min.", "BoltzTraP2, band interpolation and Boltzmann transport (20 atoms, 6 bands, 545 irreducible k-points): 4 s on 4 vCPUs (AMD EPYC).", "Together these used 2.5 vCPU-hours."]}}